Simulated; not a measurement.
{"material": "amorphous Zr₀.₇Al₀.₃O₁.₈₅ on monolayer WS₂", "family": "amorphous insulators on monolayer channels", "design": {"channel": "WS2", "host": "Zr", "guest": "Al", "share": 0.3, "nitrogen": 0}, "what": "one periodic stack of amorphous Zr₀.₇Al₀.₃O₁.₈₅ and monolayer WS₂, with two interfaces", "formula": "Al12W12Zr28H8O78S24", "method": "A stack is periodic, with one perfect trigonal prismatic sheet of 12 formula units between the two faces of a film of the insulator. The film was melted and quenched alone by the learned potential PET-MAD, with every mass set to 25 u, and four hydrogens on each face, which extra anions balance (two H₂O in an oxide). Restraints kept it within 21 Å, the anions apart, and each hydrogen on an anion near its face. That potential, with D3's dispersion, laid the sheet on the film and set the stack's height. Then r²SCAN+rVV10 relaxed its atoms for up to about eight steps at Γ, and r²SCAN at one other k-point lined up the sheet and the film's middle by the potentials at their atoms. The insulator's edges are medians over 6 cells of the glass alone, which PET-MAD quenched and r²SCAN relaxed. They are from PBE0 with 1/ε∞ of exact exchange, in one snapshot of PET-MAD's zero-point and 300 K vibrations. The sheet is cut from the 2H crystal, as r²SCAN+rVV10 relaxes that. Its edges are the free sheet's in HSE06, each moved as spin–orbit coupling moves r²SCAN's. The code is our DFT code, but for the crystal, the spin–orbit shifts and the glass's ε∞, which are VASP's.", "check_against_measurements": {"summary": "This method failed its check, against 20 barriers for holes by photoemission on MoS₂ and WS₂ of one or more layers. A change of insulator was 1.31 eV off (root mean square), where 0.5 was allowed and predicting no change gives 1.28. The values were 1.0 eV off, and the worst, one each of TiO₂ and ZnO, 2.5 eV. Three changes of channel on silica were 0.95 eV off, against 0.57. Six conduction edges by internal photoemission were from 0.4 eV too low to 1.4 eV too high. These figures are from before hydrogen was tethered to the anions in the melt. The channel's gap, which the barrier for electrons subtracts, is unchecked, as are the density, the permittivity and the bonds.", "properties": {}}, "caveats": ["The barriers rest on the dipoles of the film's faces, which the potential and the assumed amount of hydrogen set, and the standard errors leave that out. The potential feels no long-range field, and nothing keeps a film unpolarised. So a stack's barriers are for the film's middle, between faces whose own can differ by 2 eV. An insulator that is grown on a sheet may meet it quite differently, and its screening of the sheet's gap isn't included.", "A stack has a gap if r²SCAN gives it over 0.3 eV at its one k-point. The others are averaged in, and the mean is unsound if they are the majority.", "By our own rule, a cell is partly crystallised if its cations' strongest Bragg peak is over half a perfect crystal's. Glassy ones have 0.15 to 0.4 of it, and some lie between.", "The hybrid's gaps of these glasses can miss those of real films by about 2 eV either way. Silica's is 9.9 eV against a measured 8.9 (Afanas'ev and Stesmans, 2000).", "The quick quench leaves defects in some films, such as molecules of water, or silicon with under four anions."], "against_photoemission": "This very pair wasn't compared. In the check's ZrO₂ on monolayer WS₂, the barrier for holes is 0.57 eV below one group's measured value. This design may miss by another amount.", "this_stack": {"electron_barrier_ev": 2.052, "hole_barrier_ev": 1.888, "r2scan_gap_at_one_k_point_ev": 2.437}, "mean_of_all_stacks": {"electron_barrier_ev": 1.855, "hole_barrier_ev": 2.085, "percent_with_a_gap": 100.0}, "partly_crystallised": false, "strongest_bragg_peak_of_the_cations": 0.247, "closest_pair_across_without_hydrogen": {"atoms": "S–O", "angstrom": 2.97}, "hydrogens_on_no_anion": 0, "oxygens_with_two_or_more_hydrogens": 1, "quench_ps": 14.7, "structure_from_learned_potential": {"lattice_angstrom": [[10.97, 0.0, 0.0], [-5.485, 9.5, 0.0], [0.0, 0.0, 24.868]], "sites_fractional": [["W", 0.1711, 0.6505, 0.0597], ["S", 0.8387, 0.3174, 0.9971], ["S", 0.8375, 0.3182, 0.1229], ["W", 0.3385, 0.9851, 0.0594], ["S", 0.0052, 0.6516, 0.9969], ["S", 0.0052, 0.6514, 0.1227], ["W", 0.172, 0.1504, 0.0597], ["S", 0.839, 0.8188, 0.9977], ["S", 0.8388, 0.8177, 0.123], ["W", 0.339, 0.4855, 0.0593], ["S", 0.0057, 0.1532, 0.9992], ["S", 0.0068, 0.1526, 0.1232], ["W", 0.506, 0.8173, 0.0601], ["S", 0.1717, 0.4845, 0.9969], ["S", 0.1739, 0.486, 0.1228], ["W", 0.5064, 0.3177, 0.0586], ["S", 0.171, 0.9839, 0.9967], ["S", 0.1723, 0.9845, 0.1225], ["W", 0.6717, 0.6511, 0.06], ["S", 0.3383, 0.3178, 0.9963], ["S", 0.3398, 0.3174, 0.1204], ["W", 0.8391, 0.9846, 0.061], ["S", 0.5059, 0.652, 0.9968], ["S", 0.5048, 0.6508, 0.1227], ["W", 0.6721, 0.1513, 0.0597], ["S", 0.3394, 0.8179, 0.9971], ["S", 0.3384, 0.818, 0.1219], ["W", 0.8387, 0.4846, 0.0597], ["S", 0.506, 0.1502, 0.9962], ["S", 0.5049, 0.1518, 0.1219], ["W", 0.0052, 0.8176, 0.06], ["S", 0.673, 0.4857, 0.9964], ["S", 0.6709, 0.4837, 0.1222], ["W", 0.0057, 0.3198, 0.0606], ["S", 0.6736, 0.9837, 0.9982], ["S", 0.6716, 0.9851, 0.1231], ["Al", 0.3192, 0.2849, 0.609], ["O", 0.3309, 0.9939, 0.6935], ["O", 0.8402, 0.0669, 0.8059], ["Zr", 0.7226, 0.1296, 0.4003], ["Zr", 0.4336, 0.0542, 0.7627], ["O", 0.369, 0.8103, 0.4054], ["O", 0.0511, 0.881, 0.4028], ["O", 0.4916, 0.3675, 0.4476], ["O", 0.0204, 0.5932, 0.6488], ["O", 0.8689, 0.4802, 0.7547], ["O", 0.5065, 0.4098, 0.3366], ["Zr", 0.9528, 0.423, 0.6939], ["O", 0.7107, 0.9352, 0.4259], ["O", 0.0765, 0.8709, 0.5445], ["O", 0.6529, 0.0654, 0.8908], ["Al", 0.2224, 0.0384, 0.3934], ["O", 0.4315, 0.139, 0.8416], ["O", 0.8726, 0.5395, 0.5529], ["O", 0.8994, 0.0065, 0.8948], ["O", 0.269, 0.8531, 0.2432], ["Zr", 0.6514, 0.4237, 0.3886], ["Zr", 0.759, 0.0268, 0.7298], ["O", 0.3782, 0.4482, 0.2297], ["O", 0.5783, 0.0561, 0.4648], ["Zr", 0.9549, 0.471, 0.4946], ["Zr", 0.3149, 0.5065, 0.7036], ["O", 0.1449, 0.6863, 0.3418], ["O", 0.9162, 0.8295, 0.6697], ["O", 0.3407, 0.4616, 0.5072], ["O", 0.6399, 0.8051, 0.8518], ["O", 0.3943, 0.0218, 0.5467], ["Al", 0.4728, 0.5194, 0.4578], ["O", 0.8409, 0.5202, 0.4364], ["Al", 0.7053, 0.1615, 0.5176], ["O", 0.0771, 0.7815, 0.7361], ["Al", 0.7991, 0.0996, 0.6087], ["O", 0.5558, 0.6937, 0.5873], ["Zr", 0.1225, 0.978, 0.7002], ["Zr", 0.993, 0.6794, 0.3912], ["O", 0.7352, 0.5704, 0.6394], ["Al", 0.7405, 0.9843, 0.8653], ["Zr", 0.4215, 0.2057, 0.5085], ["Al", 0.2517, 0.666, 0.7958], ["O", 0.728, 0.0166, 0.5423], ["Zr", 0.5939, 0.7954, 0.3653], ["O", 0.1074, 0.6215, 0.4438], ["O", 0.1523, 0.8542, 0.6338], ["O", 0.1116, 0.371, 0.6796], ["O", 0.8679, 0.1953, 0.6779], ["O", 0.2582, 0.752, 0.5483], ["Zr", 0.3443, 0.6139, 0.5702], ["O", 0.1742, 0.1962, 0.8552], ["O", 0.812, 0.6041, 0.3442], ["Zr", 0.0202, 0.0251, 0.5427], ["O", 0.4669, 0.7578, 0.5036], ["O", 0.1067, 0.4485, 0.5351], ["O", 0.2845, 0.3485, 0.7503], ["Zr", 0.9404, 0.7169, 0.607], ["O", 0.8133, 0.859, 0.3514], ["O", 0.2425, 0.1818, 0.5491], ["O", 0.8235, 0.8156, 0.578], ["O", 0.6297, 0.2791, 0.5187], ["O", 0.337, 0.6832, 0.6497], ["O", 0.3079, 0.0096, 0.341], ["O", 0.9925, 0.0679, 0.7267], ["Zr", 0.4131, 0.5035, 0.3034], ["O", 0.6701, 0.2635, 0.3701], ["Zr", 0.0174, 0.0409, 0.8161], ["O", 0.5425, 0.5627, 0.7062], ["O", 0.7358, 0.3493, 0.6713], ["O", 0.6138, 0.6824, 0.2998], ["O", 0.1128, 0.649, 0.8353], ["O", 0.7067, 0.9439, 0.6492], ["O", 0.9735, 0.1227, 0.603], ["O", 0.7795, 0.243, 0.5826], ["Zr", 0.681, 0.8092, 0.5195], ["O", 0.4865, 0.3106, 0.5935], ["Zr", 0.6699, 0.4571, 0.7225], ["O", 0.1609, 0.5747, 0.7352], ["O", 0.7375, 0.6001, 0.785], ["O", 0.6175, 0.0754, 0.7513], ["Zr", 0.6967, 0.3803, 0.5944], ["O", 0.6421, 0.6542, 0.468], ["Zr", 0.3423, 0.2711, 0.8081], ["O", 0.3275, 0.4469, 0.62], ["Zr", 0.3928, 0.8842, 0.4827], ["O", 0.4905, 0.4668, 0.8437], ["O", 0.8858, 0.9014, 0.4839], ["O", 0.1441, 0.1433, 0.3824], ["Al", 0.1565, 0.3482, 0.4944], ["O", 0.1416, 0.3991, 0.4278], ["O", 0.3898, 0.6941, 0.3177], ["Al", 0.0434, 0.1907, 0.6697], ["O", 0.3155, 0.0517, 0.4523], ["O", 0.9687, 0.8458, 0.8278], ["Zr", 0.693, 0.7486, 0.6549], ["O", 0.3389, 0.8368, 0.7675], ["Zr", 0.364, 0.8743, 0.3257], ["O", 0.2032, 0.4184, 0.3307], ["O", 0.5821, 0.9702, 0.3399], ["O", 0.0512, 0.1646, 0.4828], ["O", 0.1962, 0.1635, 0.6559], ["O", 0.8392, 0.2664, 0.4679], ["O", 0.689, 0.8176, 0.7361], ["Zr", 0.5889, 0.6687, 0.7953], ["O", 0.4351, 0.5915, 0.3989], ["Al", 0.1036, 0.2779, 0.3744], ["O", 0.9177, 0.1654, 0.3753], ["Zr", 0.2391, 0.59, 0.3857], ["O", 0.9103, 0.7751, 0.2522], ["Al", 0.7922, 0.7271, 0.3044], ["O", 0.3833, 0.6186, 0.7844], ["Zr", 0.9284, 0.9899, 0.4123], ["Al", 0.2335, 0.89, 0.5709], ["Zr", 0.2287, 0.7626, 0.6902], ["O", 0.5087, 0.2818, 0.7522], ["Zr", 0.9656, 0.6751, 0.7985], ["O", 0.2109, 0.0637, 0.7727], ["H", 0.8976, 0.8132, 0.2192], ["H", 0.172, 0.8328, 0.2435], ["H", 0.2866, 0.8232, 0.2084], ["H", 0.3659, 0.3886, 0.1994], ["H", 0.56, 0.4637, 0.8664], ["H", 0.9548, 0.0845, 0.9185], ["H", 0.3831, 0.0778, 0.8714], ["H", 0.6391, 0.1297, 0.869]]}, "structure_after_r2scan": {"lattice_angstrom": [[10.97, 0.0, 0.0], [-5.485, 9.5, 0.0], [0.0, 0.0, 24.868]], "sites_fractional": [["W", 0.2252, 0.6433, 0.0584], ["S", 0.8917, 0.3094, 0.9958], ["S", 0.8924, 0.3111, 0.1222], ["W", 0.3927, 0.9777, 0.059], ["S", 0.0586, 0.6434, 0.9953], ["S", 0.0591, 0.6439, 0.1217], ["W", 0.2262, 0.1437, 0.0591], ["S", 0.8923, 0.8112, 0.9954], ["S", 0.8925, 0.81, 0.1215], ["W", 0.3924, 0.4777, 0.0588], ["S", 0.0604, 0.1451, 0.9971], ["S", 0.0597, 0.1445, 0.1223], ["W", 0.5592, 0.8097, 0.0593], ["S", 0.2255, 0.4768, 0.9954], ["S", 0.2258, 0.4781, 0.1219], ["W", 0.5597, 0.3106, 0.0591], ["S", 0.2264, 0.9776, 0.9955], ["S", 0.225, 0.9763, 0.1219], ["W", 0.7257, 0.644, 0.0586], ["S", 0.3929, 0.3104, 0.9958], ["S", 0.3929, 0.3104, 0.1214], ["W", 0.8926, 0.9771, 0.0593], ["S", 0.559, 0.6441, 0.9955], ["S", 0.5594, 0.6432, 0.1221], ["W", 0.7253, 0.1437, 0.0593], ["S", 0.3932, 0.811, 0.9958], ["S", 0.3915, 0.8094, 0.1216], ["W", 0.8925, 0.4771, 0.0587], ["S", 0.5593, 0.1443, 0.9962], ["S", 0.5589, 0.1438, 0.1225], ["W", 0.0589, 0.8103, 0.0584], ["S", 0.7257, 0.4771, 0.9956], ["S", 0.7264, 0.4779, 0.1219], ["W", 0.0593, 0.3115, 0.0592], ["S", 0.7253, 0.9766, 0.9971], ["S", 0.7258, 0.9767, 0.1225], ["Al", 0.301, 0.2864, 0.6082], ["O", 0.3159, 0.9964, 0.6937], ["O", 0.8244, 0.0652, 0.8061], ["Zr", 0.7061, 0.1292, 0.4007], ["Zr", 0.4182, 0.0567, 0.7631], ["O", 0.353, 0.8034, 0.4074], ["O", 0.0375, 0.8857, 0.4031], ["O", 0.4841, 0.3776, 0.4497], ["O", 0.0047, 0.5951, 0.6487], ["O", 0.8548, 0.4838, 0.7544], ["O", 0.4813, 0.4047, 0.3377], ["Zr", 0.9373, 0.4254, 0.6937], ["O", 0.7021, 0.9448, 0.4324], ["O", 0.0601, 0.8726, 0.5455], ["O", 0.6467, 0.0666, 0.895], ["Al", 0.208, 0.0406, 0.3914], ["O", 0.4121, 0.1358, 0.8427], ["O", 0.8539, 0.5411, 0.5531], ["O", 0.8914, 0.0123, 0.895], ["O", 0.31, 0.8729, 0.2405], ["Zr", 0.6341, 0.4244, 0.3871], ["Zr", 0.7424, 0.0276, 0.7303], ["O", 0.3683, 0.452, 0.2294], ["O", 0.5595, 0.0565, 0.466], ["Zr", 0.9336, 0.4725, 0.4937], ["Zr", 0.299, 0.5078, 0.704], ["O", 0.1246, 0.6888, 0.3413], ["O", 0.8993, 0.8315, 0.6693], ["O", 0.3208, 0.4627, 0.5062], ["O", 0.6287, 0.8062, 0.8527], ["O", 0.3765, 0.0248, 0.5466], ["Al", 0.4492, 0.5183, 0.4558], ["O", 0.821, 0.5231, 0.4359], ["Al", 0.6873, 0.1627, 0.5179], ["O", 0.0616, 0.783, 0.7359], ["Al", 0.7816, 0.1009, 0.6099], ["O", 0.5405, 0.6936, 0.5851], ["Zr", 0.1058, 0.9786, 0.7003], ["Zr", 0.9746, 0.6835, 0.3899], ["O", 0.719, 0.5718, 0.6394], ["Al", 0.7294, 0.9851, 0.8664], ["Zr", 0.4058, 0.2085, 0.5082], ["Al", 0.2378, 0.6677, 0.796], ["O", 0.7127, 0.0176, 0.5428], ["Zr", 0.5742, 0.7823, 0.3787], ["O", 0.086, 0.6226, 0.443], ["O", 0.1362, 0.8555, 0.6345], ["O", 0.0954, 0.3728, 0.68], ["O", 0.851, 0.1964, 0.6784], ["O", 0.2415, 0.7551, 0.5484], ["Zr", 0.3284, 0.6166, 0.5704], ["O", 0.1612, 0.202, 0.8546], ["O", 0.7935, 0.6039, 0.3427], ["Zr", 0.0032, 0.0261, 0.544], ["O", 0.4511, 0.7623, 0.5043], ["O", 0.086, 0.4502, 0.5339], ["O", 0.269, 0.3487, 0.7497], ["Zr", 0.924, 0.7179, 0.6073], ["O", 0.7916, 0.8543, 0.3583], ["O", 0.2254, 0.1834, 0.5483], ["O", 0.805, 0.8166, 0.5777], ["O", 0.614, 0.2822, 0.5189], ["O", 0.323, 0.6863, 0.6495], ["O", 0.2906, 0.0051, 0.3397], ["O", 0.9765, 0.0691, 0.7264], ["Zr", 0.3901, 0.5024, 0.3049], ["O", 0.6536, 0.264, 0.3701], ["Zr", 0.0045, 0.0446, 0.8157], ["O", 0.5262, 0.5631, 0.7058], ["O", 0.7197, 0.3512, 0.6715], ["O", 0.5886, 0.68, 0.3089], ["O", 0.0988, 0.6516, 0.8351], ["O", 0.6879, 0.9444, 0.6494], ["O", 0.9561, 0.1244, 0.6035], ["O", 0.7577, 0.2405, 0.5836], ["Zr", 0.6662, 0.818, 0.5182], ["O", 0.4689, 0.3132, 0.5929], ["Zr", 0.6546, 0.4592, 0.7226], ["O", 0.1481, 0.578, 0.735], ["O", 0.723, 0.6031, 0.7846], ["O", 0.6027, 0.0787, 0.7522], ["Zr", 0.6784, 0.3812, 0.5949], ["O", 0.6125, 0.6755, 0.4532], ["Zr", 0.3293, 0.2753, 0.8082], ["O", 0.3093, 0.4481, 0.6194], ["Zr", 0.3732, 0.8847, 0.4832], ["O", 0.479, 0.4697, 0.8433], ["O", 0.8716, 0.898, 0.4853], ["O", 0.1295, 0.1467, 0.3819], ["Al", 0.1348, 0.3493, 0.4934], ["O", 0.1158, 0.396, 0.4267], ["O", 0.3658, 0.691, 0.3189], ["Al", 0.0272, 0.1925, 0.6701], ["O", 0.3023, 0.0583, 0.4507], ["O", 0.9545, 0.849, 0.827], ["Zr", 0.6756, 0.7494, 0.6544], ["O", 0.3244, 0.8385, 0.7675], ["Zr", 0.3604, 0.877, 0.3282], ["O", 0.1765, 0.4157, 0.3282], ["O", 0.5702, 0.9654, 0.3462], ["O", 0.0314, 0.164, 0.4833], ["O", 0.1793, 0.1645, 0.6553], ["O", 0.8216, 0.2671, 0.4688], ["O", 0.6722, 0.8184, 0.7357], ["Zr", 0.5747, 0.6714, 0.7957], ["O", 0.3961, 0.5727, 0.3974], ["Al", 0.0831, 0.2769, 0.3728], ["O", 0.8988, 0.1632, 0.3746], ["Zr", 0.211, 0.5865, 0.3838], ["O", 0.8747, 0.7862, 0.2531], ["Al", 0.7673, 0.73, 0.3078], ["O", 0.3683, 0.6192, 0.7848], ["Zr", 0.9156, 0.994, 0.4148], ["Al", 0.2173, 0.893, 0.5717], ["Zr", 0.2154, 0.7663, 0.6906], ["O", 0.4945, 0.2836, 0.7531], ["Zr", 0.951, 0.6773, 0.7989], ["O", 0.196, 0.067, 0.7726], ["H", 0.8774, 0.8495, 0.2262], ["H", 0.2343, 0.8901, 0.2307], ["H", 0.3218, 0.8202, 0.2114], ["H", 0.3825, 0.395, 0.2037], ["H", 0.5532, 0.4676, 0.8634], ["H", 0.9511, 0.0936, 0.9165], ["H", 0.3513, 0.072, 0.8701], ["H", 0.6114, 0.1178, 0.8754]]}, "definitions": "The barrier for holes is the channel's valence edge less the insulator's, and that for electrons is the insulator's conduction edge less the channel's. By our own rule, the glass's valence edge passes over one filled level for every 20 anions, which in oxides usually puts it 0.2 to 0.7 eV under the highest, and with nitrogen can put it further. Its conduction edge passes over up to as many empty levels that are spread over fewer than ten atoms.", "run_times": ["r²SCAN and HSE06 on the channel in our DFT code, 2 runs (3 to 12 atoms): 22 to 28 s each on 16 vCPUs (AMD EPYC, Intel Xeon).", "melt, quench and vibrations of the glass with PET-MAD, 6 runs (114 atoms): 1,701 to 1,749 s each on 4 vCPUs (AMD EPYC).", "r²SCAN relaxation of the glass in our DFT code, 6 runs (114 atoms): 88 to 669 s each on 16 vCPUs (AMD EPYC).", "levels of the glass in our DFT code, once with HSE06 and twice with dielectric-dependent PBE0, 6 runs (114 atoms): 209 to 320 s each on 16 vCPUs (AMD EPYC).", "melt and quench of the film with PET-MAD, 16 runs (126 atoms): 695 to 2,047 s each on 4 vCPUs (AMD EPYC, Intel Xeon).", "relaxation of the sheet on the film with PET-MAD and D3, 16 runs (162 atoms): 401 to 667 s each on 4 vCPUs (AMD EPYC).", "r²SCAN+rVV10 relaxation of the stack in our DFT code, 16 runs (162 atoms): 51 to 120 s each on 16 vCPUs (AMD EPYC, Intel Xeon)."]}